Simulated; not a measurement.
{"formula": "Nd4InSbS9", "space_group": "P4_32_12", "property": "relaxed structure and ground state", "method": {"name": "LDA", "program": "our DFT code", "in_general": "The crystal is relaxed with density functional theory in our DFT code, a plane-wave PAW code, using LDA, the local density approximation, with spin. DFT starts from a learned potential's guess (PET-MAD or PET-OMat) where that lies near the starting structure, and from the starting structure too where the guess goes far. A few collinear magnetic orders are tried wherever a moment survives, and the relaxation keeps the starting symmetry unless such an order lowers it. All this is at 0 K, for perfectly ordered crystals, without zero-point energy, spin–orbit coupling, a Hubbard U or long-range dispersion forces.", "caveats": ["Holding 4f in the core can leave false steps in formation energy against La and Lu, which keep it in the valence. We haven't measured them in LDA. A frozen 4f shell overstates the lanthanides' contraction. In our r²SCAN tests against measured cells, insulators' volumes were typically 2% too large with Pr or Nd and 1 to 2% too small with Dy to Tm, against 0.5% too large with Y, La or Lu.", "Its PAW files were made for PBE, and in tests two programs' LDA formation energies typically differed by 0.01 eV per atom, and by 0.02 in oxides.", "Our PAW files hold the 4f electrons of Nd in the core, as those of a trivalent ion, so its 4f moments and levels are left out unless a method treats that shell by name."]}, "notes": ["Nd is calculated as trivalent, with its 4f electrons held in the core, so their moment and levels are left out. Its PAW file is pslibrary's, regenerated by Quantum ESPRESSO 7.5's atomic code with an added f projector that was set by agreement with VASP.", "Holding 4f in the core can leave false steps in formation energy against La and Lu, which keep it in the valence. We haven't measured them in LDA. A frozen 4f shell overstates the lanthanides' contraction. In our r²SCAN tests against measured cells, insulators' volumes were typically 2% too large with Pr or Nd and 1 to 2% too small with Dy to Tm, against 0.5% too large with Y, La or Lu."], "values": {"volume_Å3_per_atom": 22.61, "density_g_per_cm3": 5.4, "formation_energy_eV_per_atom": -1.594, "band_gap_eV": 1.96, "least_direct_gap_eV": 1.98, "magnetic_order_without_4f_moments": "none"}, "structure": {"cell": {"a": 9.935, "c": 27.494}, "sites": [["Nd", "8b", 0.0017, 0.232, 0.3001], ["Nd", "8b", 0.0112, 0.3505, 0.4467], ["Nd", "8b", 0.0579, 0.7273, 0.5921], ["Nd", "8b", 0.0598, 0.276, 0.5875], ["In", "8b", 0.0133, 0.7967, 0.4536], ["Sb", "8b", 0.0091, 0.1454, 0.8063], ["S", "4a", 0.1981, 0.1981, 0], ["S", "4a", 0.8185, 0.8185, 0], ["S", "8b", 0.0033, 0.4951, 0.7807], ["S", "8b", 0.0038, 0.6025, 0.4002], ["S", "8b", 0.0046, 0.9905, 0.3975], ["S", "8b", 0.0096, 0.1799, 0.7117], ["S", "8b", 0.0206, 0.809, 0.6994], ["S", "8b", 0.1769, 0.701, 0.8732], ["S", "8b", 0.1925, 0.2984, 0.3717], ["S", "8b", 0.2004, 0.7894, 0.9941]], "relaxed_in": "LDA", "starting_structure": "a measured one from the Crystallography Open Database", "before_relaxation": {"space_group": "P4_32_12", "cell": {"a": 10.072, "c": 27.829}, "sites": [["Nd", "8b", 0.0016, 0.233, 0.3007], ["Nd", "8b", 0.0103, 0.3494, 0.4472], ["Nd", "8b", 0.0562, 0.7277, 0.5924], ["Nd", "8b", 0.0597, 0.2756, 0.5883], ["In", "8b", 0.013, 0.7957, 0.4531], ["Sb", "8b", 0.0092, 0.1414, 0.8054], ["S", "4a", 0.193, 0.193, 0], ["S", "4a", 0.8165, 0.8165, 0], ["S", "8b", 0.001, 0.4967, 0.7814], ["S", "8b", 0.0036, 0.6021, 0.401], ["S", "8b", 0.0047, 0.9904, 0.3989], ["S", "8b", 0.0099, 0.1771, 0.7112], ["S", "8b", 0.02, 0.812, 0.7003], ["S", "8b", 0.1766, 0.7015, 0.8736], ["S", "8b", 0.1899, 0.2981, 0.372], ["S", "8b", 0.1975, 0.7934, 0.9943]]}}, "measured": ["The calculation began from the structure of COD 4117408 (Zhao et al., Journal of the American Chemical Society, 2012, doi:10.1021/ja2109008)."], "notes_on_the_results": {"notes": ["Relaxed Nd₄InSbS₉: space group P4_32_12, 120 atoms in the primitive cell, 22.61 Å³ per atom, 5.40 g/cm³", "Neighbours: Nd1 has 8 S (6 at 2.76 to 2.85 and 2 at 3.31 to 3.39 Å) [1 more S at 3.60 Å]. Nd2 has 7 S (6 at 2.76 to 2.84 and 1 at 3.48 Å) [1 more S at 3.60 Å]. Nd3 has 8 S (7 at 2.75 to 3.08 and 1 at 3.66 Å). Nd4 has 8 S (6 at 2.75 to 2.85 and 2 at 3.58 to 3.70 Å). In has 4 S (2 at 2.43, 1 at 2.46 and 1 at 2.47 Å) [InS₄ tetrahedron, angles 104 to 113°]. Sb has 4 S at 2.45 to 2.85 Å [SbS₄, all to one side, with angles of 77 to 159°]. S1 has 2 In at 2.46 Å (108° apart) and 4 Nd (2 at 3.39 and 2 at 3.66 Å). S2 has 4 Nd (2 at 2.80 and 2 at 2.85 Å). S3 and S9 have 4 Nd at 2.75 to 2.84 Å. S4 has 1 In at 2.43 Å and 3 Nd (1 at 2.81, 1 at 2.82 and 1 at 2.83 Å). S5 has 1 In at 2.47 Å, 2 Nd at 2.81 and 2.85 Å and 1 Sb at 2.85 Å. S6 has 2 Sb at 2.48 and 2.62 Å and 3 Nd (1 at 2.85, 1 at 3.48 and 1 at 3.58 Å). S7 has 1 Sb at 2.45 Å and 3 Nd (1 at 2.81, 1 at 2.84 and 1 at 3.08 Å). S8 has 4 Nd (1 at 2.75, 2 at 2.76 and 1 at 2.80 Å). S10 has 1 In at 2.43 Å and 4 Nd (2 at 2.84 to 2.91 and 2 at 3.31 to 3.70 Å). The shortest Nd–Sb distance is 3.75 Å, Sb–Sb 3.78 Å, Nd–In 3.86 Å, In–In 3.97 Å and Nd–Nd 3.97 Å.", "Formation energy: −1.594 eV per atom, from double hcp Nd (space group P6_3/mmc), tetragonal In (space group I4/mmm), rhombohedral Sb (space group R-3m) and orthorhombic S₈ (space group Fddd).", "Magnetism: no moments survive from a start with parallel spins. Nd's 4f moment is left out, since its 4f electrons are held in the core.", "Band gap (LDA): 1.96 eV, indirect, from Γ to M. The least direct gap is 1.98 eV, at Γ."]}, "run_times": {"this_calculation": ["The learned potential PET-OMat, first guess at the structure, which DFT may not use (120 atoms): 18 s on 4 vCPUs (Intel Xeon).", "Our DFT code, LDA single point, 2 runs (120 atoms): 2.6 min (16 k-points) and 7.7 min (9 k-points, spin-polarised) on 16 vCPUs.", "Our DFT code, LDA relaxation (120 atoms, 9 k-points, 8 steps): 23 min on 16 vCPUs (Intel Xeon).", "Our DFT code, LDA single point with band energies, 2 runs (120 atoms, 9 k-points): 26 min (bands at 23 k-points) and 30 min (bands at 20 k-points) on 16 vCPUs (Intel Xeon).", "Together these used 24 vCPU-hours."]}}